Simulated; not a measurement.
{"formula": "NbMn4Zn", "space_group": "F-43m", "property": "orbital make-up of the electronic states", "method": {"name": "r²SCAN, with Löwdin's projections of the states", "program": "our DFT code", "known_error": "In our tests on 61 crystals, our DFT code and VASP agreed within 0.05 eV on a centre and 1 point on a share nine times in ten, but another choice of orbitals often changes a share by 10 to 60% of itself, and typically moves a centre by 0.1 eV, or by 0.3 for an early metal's d and 0.7 for a metal's p."}, "notes": ["Our DFT code projects the states on free atoms' orbitals, made orthogonal by Löwdin's method, and our own script averages over energy, so counts and shares are approximate.", "A shell's centre is the mean energy of the middle 80% of its filled states, over all its element's atoms, and its marks are the means around their 10% and 90% points. Its count includes its share of the bonds, so a formally empty shell has one too.", "In our tests against measurement (in arXiv:1505.05245 and arXiv:2007.11150), r²SCAN put the d states of Zn and Cd 1.6 to 3.2 eV too high.", "Energies are from the Fermi level, and states are counted down to −12 eV, or −17 for Nb 4d and Zn 3d. A shell may have gaps between its marks, so its centre is a mean and needn't be a level. Weight in a distant band can pull a mark far out, and the centre too.", "Densities of states are of both spins, and are converged to about 5%, except beside narrow peaks and in dips. Those at the Fermi level are averaged over about 0.1 eV, so beside a steep edge they take in its tail.", "The rest of the states lies in shells that aren't named, such as most elements' outer s, or in no orbital, as between the atoms. Most metals' empty p shells aren't projected on, so their neighbours' counts and shares take in part of that weight.", "The remaining notes are on the crystal's structure and ground state.", "r²SCAN can give a metal moments that are too large, or that the real one lacks, and can choose the wrong order."], "caution": "The crystal's structure or ground state is in some doubt; see the notes after the results.", "structure": {"cell": {"a": 6.872}, "sites": [["Nb", "4a", 0, 0, 0], ["Mn", "16e", 0.6236, 0.6236, 0.6236], ["Zn", "4c", 0.25, 0.25, 0.25]], "relaxed_in": "r²SCAN", "starting_structure": "a calculated one from the Alexandria database"}, "values": {"filled_shells": {"Nb 4d": {"electrons_per_atom": 4.6, "centre_eV": -2.26, "lower_mark_eV": -4.7, "upper_mark_eV": -0.7}, "Mn 3d": {"electrons_per_atom": 5.9, "centre_eV": -2.39, "lower_mark_eV": -4.2, "upper_mark_eV": -0.8}, "Zn 3d": {"electrons_per_atom": 9.9, "centre_eV": -7.25, "lower_mark_eV": -7.3, "upper_mark_eV": -7.1}}, "states_at_the_fermi_level_per_eV_per_atom": 0.53, "mean_states_per_eV_per_atom_in_ranges_from_the_fermi_level": {"−1.5 to 0 eV": 1.01, "−0.3 to 0 eV": 0.46, "0 to 0.3 eV": 0.74, "0 to 1.5 eV": 0.9}, "shares_at_the_fermi_level_percent": {"Mn 3d": 64, "Nb 4d": 18, "the rest": 18}, "states_at_the_fermi_level_per_eV_per_atom_of_its_element": {"Nb 4d": 0.56, "Mn 3d": 0.51, "Zn 3d": 0.013}}, "ground_state": {"method": "r²SCAN", "program": "our DFT code", "energy_above_hull_meV_per_atom": 132, "magnetic_order": "antiferromagnetic"}, "notes_on_the_results": {"notes": ["Within 1.5 eV of the Fermi level the density of states, per eV and atom and averaged over about 0.1 eV, is highest (1.84) at −1.30 eV. Within 1.5 eV of the Fermi level it is lowest (0.37) at −0.40 eV.", "The remaining notes are on the crystal's structure and ground state.", "In its magnetic order, a distortion strains the crystal by up to 0.6% and shifts atoms by up to 0.03 Å, which is averaged out in the structure that is given."]}, "run_times": {"this_property": ["Our DFT code, r²SCAN single point with density of states (12 atoms, 245 k-points, 1,960-point k-mesh for the density of states, spin-polarised): 71 s on 16 vCPUs (Intel Xeon)."]}}